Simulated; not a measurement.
{"material": "amorphous Sc₀.₈Al₀.₂O₁.₅ on 4H-SiC", "family": "amorphous insulators on GaN and silicon carbide", "design": {"channel": "4H-SiC", "host": "Sc", "guest": "Al", "share": 0.2, "nitrogen": 0}, "what": "one periodic stack of amorphous Sc₀.₈Al₀.₂O₁.₅ and 4H-SiC(0001), with two interfaces", "formula": "Al8Sc32C120H24O72Si120", "method": "Quenched from the melt with the learned potential PET-MAD, and partly relaxed in r²SCAN with the channel's inner planes held. The barriers use this stack's line-up, HSE06 edges for the channel, and dielectric-dependent PBE0 edges for the vibrating glass. The channel is two mirrored halves, whose backs are capped with hydrogen and face each other across a gap.", "check_against_measurements": {"summary": "Barriers for holes were compared with 18 photoemission values from three groups, mostly of simple oxides on GaN. A change of insulator within one group's values was 0.63 eV off, against 1.03 eV for predicting no change, but among the metal oxides alone it was hardly better than predicting no change. Barriers for electrons failed the same check (1.6 eV off, no better than no change), and oxynitrides, the interface's own dipole and the other properties are unchecked.", "properties": {"barrier for holes": {"bar": "missed, with an error in a change of 0.63 eV, where 0.5 was allowed and predicting no change gives 1.03", "least_change_taken_as_resolved": "0.65 eV"}}, "failed": {"barrier for electrons": "an error in a change of 1.63 eV, against a bar of 0.50 and 1.60 for predicting no change"}}, "known_limit": "Against 12 measured cases on GaN and SiC, ten of this method's conduction edges were within about 0.8 eV, as often high as low. MgO's was about 3 eV too low, and that of an oxide of Al and Ti 1.5 eV too high. So a change in the barrier for electrons between insulators was no better than predicting none.", "caveats": ["By our own rule, a cell is partly crystallised if its cations' strongest Bragg peak is over half a perfect crystal's. Glassy ones have 0.15 to 0.4 of it, and some lie between.", "The hybrid's gaps of these glasses can miss those of real films by about 2 eV either way. Silica's is 9.9 eV against a measured 8.9 (Afanas'ev and Stesmans, 2000), and MgO's barriers on GaN are 2.3 eV for holes and 0.1 for electrons, against a measured 1.2 and 2.8 (Supardan and colleagues, 2019)."], "quench_ps": 13.8, "partly_crystallised": false, "strongest_bragg_peak_of_the_cations": 0.304, "barriers_ev": {"electrons": 0.842, "holes": 2.057}, "r2scan_gap_at_one_k_point_ev": 2.476, "largest_force_left_ev_angstrom": 0.105, "structure_from_learned_potential": {"lattice_angstrom": [[9.228, 5.328, 0.0], [-9.228, 5.328, 0.0], [0.0, 0.0, 46.069]], "sites_fractional": [["Si", 0.9987, 0.4984, 0.5957], ["Si", 0.1665, 0.834, 0.5958], ["Si", 0.0011, 0.9986, 0.593], ["Si", 0.1653, 0.3304, 0.5946], ["Si", 0.3333, 0.6638, 0.5953], ["Si", 0.3341, 0.1676, 0.5961], ["Si", 0.4988, 0.498, 0.5945], ["Si", 0.6663, 0.8313, 0.5955], ["Si", 0.5003, 0.999, 0.5968], ["Si", 0.6662, 0.3316, 0.5949], ["Si", 0.8315, 0.6645, 0.595], ["Si", 0.832, 0.1662, 0.5959], ["C", 0.1661, 0.6659, 0.5824], ["C", 0.3339, 0.0002, 0.5823], ["C", 0.1683, 0.1668, 0.5809], ["C", 0.3318, 0.4973, 0.581], ["C", 0.4996, 0.8324, 0.582], ["C", 0.5, 0.3321, 0.5814], ["C", 0.6656, 0.6655, 0.5813], ["C", 0.8324, 0.9995, 0.5817], ["C", 0.6658, 0.1647, 0.5817], ["C", 0.8332, 0.4985, 0.5815], ["C", 0.9995, 0.8306, 0.5807], ["C", 0.9989, 0.3321, 0.5816], ["Si", 0.1665, 0.6666, 0.5408], ["Si", 0.3336, 0.0002, 0.5409], ["Si", 0.1675, 0.167, 0.5401], ["Si", 0.333, 0.4996, 0.5402], ["Si", 0.4998, 0.8333, 0.5407], ["Si", 0.4998, 0.3328, 0.5404], ["Si", 0.6665, 0.6666, 0.5403], ["Si", 0.8326, 0.9999, 0.5404], ["Si", 0.6663, 0.1661, 0.5406], ["Si", 0.8334, 0.4998, 0.5404], ["Si", 0.0001, 0.8326, 0.5401], ["Si", 0.9995, 0.333, 0.5405], ["C", 0.1667, 0.5, 0.5267], ["C", 0.3333, 0.8333, 0.5267], ["C", 0.1667, 1.0, 0.5267], ["C", 0.3333, 0.3333, 0.5267], ["C", 0.5, 0.6667, 0.5267], ["C", 0.5, 0.1667, 0.5267], ["C", 0.6667, 0.5, 0.5267], ["C", 0.8333, 0.8333, 0.5267], ["C", 0.6667, 1.0, 0.5267], ["C", 0.8333, 0.3333, 0.5267], ["C", 0.0, 0.6667, 0.5267], ["C", 0.0, 0.1667, 0.5267], ["Si", 0.1667, 0.5, 0.4855], ["Si", 0.3333, 0.8333, 0.4855], ["Si", 0.1667, 1.0, 0.4855], ["Si", 0.3333, 0.3333, 0.4855], ["Si", 0.5, 0.6667, 0.4855], ["Si", 0.5, 0.1667, 0.4855], ["Si", 0.6667, 0.5, 0.4855], ["Si", 0.8333, 0.8333, 0.4855], ["Si", 0.6667, 1.0, 0.4855], ["Si", 0.8333, 0.3333, 0.4855], ["Si", 0.0, 0.6667, 0.4855], ["Si", 0.0, 0.1667, 0.4855], ["C", 0.1667, 0.6667, 0.4719], ["C", 0.3333, 0.0, 0.4719], ["C", 0.1667, 0.1667, 0.4719], ["C", 0.3333, 0.5, 0.4719], ["C", 0.5, 0.8333, 0.4719], ["C", 0.5, 0.3333, 0.4719], ["C", 0.6667, 0.6667, 0.4719], ["C", 0.8333, 0.0, 0.4719], ["C", 0.6667, 0.1667, 0.4719], ["C", 0.8333, 0.5, 0.4719], ["C", 0.0, 0.8333, 0.4719], ["C", 0.0, 0.3333, 0.4719], ["Si", 0.1667, 0.6667, 0.4309], ["Si", 0.3333, 0.0, 0.4309], ["Si", 0.1667, 0.1667, 0.4309], ["Si", 0.3333, 0.5, 0.4309], ["Si", 0.5, 0.8333, 0.4309], ["Si", 0.5, 0.3333, 0.4309], ["Si", 0.6667, 0.6667, 0.4309], ["Si", 0.8333, 0.0, 0.4309], ["Si", 0.6667, 0.1667, 0.4309], ["Si", 0.8333, 0.5, 0.4309], ["Si", 0.0, 0.8333, 0.4309], ["Si", 0.0, 0.3333, 0.4309], ["C", 1.0, 0.5, 0.4173], ["C", 0.1667, 0.8333, 0.4173], ["C", 0.0, 0.0, 0.4173], ["C", 0.1667, 0.3333, 0.4173], ["C", 0.3333, 0.6667, 0.4173], ["C", 0.3333, 0.1667, 0.4173], ["C", 0.5, 0.5, 0.4173], ["C", 0.6667, 0.8333, 0.4173], ["C", 0.5, 1.0, 0.4173], ["C", 0.6667, 0.3333, 0.4173], ["C", 0.8333, 0.6667, 0.4173], ["C", 0.8333, 0.1667, 0.4173], ["Si", 1.0, 0.5, 0.3762], ["Si", 0.1667, 0.8333, 0.3762], ["Si", 0.0, 0.0, 0.3762], ["Si", 0.1667, 0.3333, 0.3762], ["Si", 0.3333, 0.6667, 0.3762], ["Si", 0.3333, 0.1667, 0.3762], ["Si", 0.5, 0.5, 0.3762], ["Si", 0.6667, 0.8333, 0.3762], ["Si", 0.5, 1.0, 0.3762], ["Si", 0.6667, 0.3333, 0.3762], ["Si", 0.8333, 0.6667, 0.3762], ["Si", 0.8333, 0.1667, 0.3762], ["C", 0.1667, 0.6667, 0.3625], ["C", 0.3333, 0.0, 0.3625], ["C", 0.1667, 0.1667, 0.3625], ["C", 0.3333, 0.5, 0.3625], ["C", 0.5, 0.8333, 0.3625], ["C", 0.5, 0.3333, 0.3625], ["C", 0.6667, 0.6667, 0.3625], ["C", 0.8333, 0.0, 0.3625], ["C", 0.6667, 0.1667, 0.3625], ["C", 0.8333, 0.5, 0.3625], ["C", 0.0, 0.8333, 0.3625], ["C", 0.0, 0.3333, 0.3625], ["H", 0.1667, 0.6667, 0.3393], ["H", 0.3333, 0.0, 0.3393], ["H", 0.1667, 0.1667, 0.3393], ["H", 0.3333, 0.5, 0.3393], ["H", 0.5, 0.8333, 0.3393], ["H", 0.5, 0.3333, 0.3393], ["H", 0.6667, 0.6667, 0.3393], ["H", 0.8333, 0.0, 0.3393], ["H", 0.6667, 0.1667, 0.3393], ["H", 0.8333, 0.5, 0.3393], ["H", 0.0, 0.8333, 0.3393], ["H", 0.0, 0.3333, 0.3393], ["Si", 0.0037, 0.5016, 0.002], ["Si", 0.1694, 0.8379, 0.9993], ["Si", 0.0016, 0.0029, 0.9996], ["Si", 0.1671, 0.336, 0.0001], ["Si", 0.3308, 0.6678, 0.9996], ["Si", 0.3386, 0.1733, 0.9995], ["Si", 0.5011, 0.5057, 0.999], ["Si", 0.6667, 0.8374, 0.999], ["Si", 0.5019, 0.004, 0.9997], ["Si", 0.6696, 0.3365, 0.0022], ["Si", 0.837, 0.6715, 0.0002], ["Si", 0.831, 0.163, 0.9994], ["C", 0.1679, 0.6695, 0.0139], ["C", 0.3364, 0.0051, 0.0131], ["C", 0.1702, 0.171, 0.0131], ["C", 0.3334, 0.5027, 0.0133], ["C", 0.4984, 0.8347, 0.0128], ["C", 0.5033, 0.3397, 0.0137], ["C", 0.668, 0.6708, 0.0126], ["C", 0.833, 0.0001, 0.0138], ["C", 0.6678, 0.1678, 0.0138], ["C", 0.837, 0.5031, 0.0144], ["C", 0.0029, 0.837, 0.0134], ["C", 0.9989, 0.3316, 0.0133], ["Si", 0.1671, 0.6674, 0.0548], ["Si", 0.3339, 0.001, 0.0544], ["Si", 0.1674, 0.1674, 0.0543], ["Si", 0.3334, 0.5005, 0.0545], ["Si", 0.4995, 0.8334, 0.0543], ["Si", 0.5002, 0.3346, 0.0547], ["Si", 0.6669, 0.6677, 0.0542], ["Si", 0.833, 0.9996, 0.0545], ["Si", 0.6668, 0.1663, 0.0548], ["Si", 0.8341, 0.5008, 0.0552], ["Si", 0.0005, 0.8341, 0.0544], ["Si", 0.9996, 0.3324, 0.0547], ["C", 0.1667, 0.5, 0.0682], ["C", 0.3333, 0.8333, 0.0682], ["C", 0.1667, 1.0, 0.0682], ["C", 0.3333, 0.3333, 0.0682], ["C", 0.5, 0.6667, 0.0682], ["C", 0.5, 0.1667, 0.0682], ["C", 0.6667, 0.5, 0.0682], ["C", 0.8333, 0.8333, 0.0682], ["C", 0.6667, 1.0, 0.0682], ["C", 0.8333, 0.3333, 0.0682], ["C", 0.0, 0.6667, 0.0682], ["C", 0.0, 0.1667, 0.0682], ["Si", 0.1667, 0.5, 0.1093], ["Si", 0.3333, 0.8333, 0.1093], ["Si", 0.1667, 1.0, 0.1093], ["Si", 0.3333, 0.3333, 0.1093], ["Si", 0.5, 0.6667, 0.1093], ["Si", 0.5, 0.1667, 0.1093], ["Si", 0.6667, 0.5, 0.1093], ["Si", 0.8333, 0.8333, 0.1093], ["Si", 0.6667, 1.0, 0.1093], ["Si", 0.8333, 0.3333, 0.1093], ["Si", 0.0, 0.6667, 0.1093], ["Si", 0.0, 0.1667, 0.1093], ["C", 0.1667, 0.6667, 0.123], ["C", 0.3333, 0.0, 0.123], ["C", 0.1667, 0.1667, 0.123], ["C", 0.3333, 0.5, 0.123], ["C", 0.5, 0.8333, 0.123], ["C", 0.5, 0.3333, 0.123], ["C", 0.6667, 0.6667, 0.123], ["C", 0.8333, 0.0, 0.123], ["C", 0.6667, 0.1667, 0.123], ["C", 0.8333, 0.5, 0.123], ["C", 0.0, 0.8333, 0.123], ["C", 0.0, 0.3333, 0.123], ["Si", 0.1667, 0.6667, 0.164], ["Si", 0.3333, 0.0, 0.164], ["Si", 0.1667, 0.1667, 0.164], ["Si", 0.3333, 0.5, 0.164], ["Si", 0.5, 0.8333, 0.164], ["Si", 0.5, 0.3333, 0.164], ["Si", 0.6667, 0.6667, 0.164], ["Si", 0.8333, 0.0, 0.164], ["Si", 0.6667, 0.1667, 0.164], ["Si", 0.8333, 0.5, 0.164], ["Si", 0.0, 0.8333, 0.164], ["Si", 0.0, 0.3333, 0.164], ["C", 1.0, 0.5, 0.1775], ["C", 0.1667, 0.8333, 0.1775], ["C", 0.0, 0.0, 0.1775], ["C", 0.1667, 0.3333, 0.1775], ["C", 0.3333, 0.6667, 0.1775], ["C", 0.3333, 0.1667, 0.1775], ["C", 0.5, 0.5, 0.1775], ["C", 0.6667, 0.8333, 0.1775], ["C", 0.5, 1.0, 0.1775], ["C", 0.6667, 0.3333, 0.1775], ["C", 0.8333, 0.6667, 0.1775], ["C", 0.8333, 0.1667, 0.1775], ["Si", 1.0, 0.5, 0.2186], ["Si", 0.1667, 0.8333, 0.2186], ["Si", 0.0, 0.0, 0.2186], ["Si", 0.1667, 0.3333, 0.2186], ["Si", 0.3333, 0.6667, 0.2186], ["Si", 0.3333, 0.1667, 0.2186], ["Si", 0.5, 0.5, 0.2186], ["Si", 0.6667, 0.8333, 0.2186], ["Si", 0.5, 1.0, 0.2186], ["Si", 0.6667, 0.3333, 0.2186], ["Si", 0.8333, 0.6667, 0.2186], ["Si", 0.8333, 0.1667, 0.2186], ["C", 0.1667, 0.6667, 0.2323], ["C", 0.3333, 0.0, 0.2323], ["C", 0.1667, 0.1667, 0.2323], ["C", 0.3333, 0.5, 0.2323], ["C", 0.5, 0.8333, 0.2323], ["C", 0.5, 0.3333, 0.2323], ["C", 0.6667, 0.6667, 0.2323], ["C", 0.8333, 0.0, 0.2323], ["C", 0.6667, 0.1667, 0.2323], ["C", 0.8333, 0.5, 0.2323], ["C", 0.0, 0.8333, 0.2323], ["C", 0.0, 0.3333, 0.2323], ["H", 0.1667, 0.6667, 0.2555], ["H", 0.3333, 0.0, 0.2555], ["H", 0.1667, 0.1667, 0.2555], ["H", 0.3333, 0.5, 0.2555], ["H", 0.5, 0.8333, 0.2555], ["H", 0.5, 0.3333, 0.2555], ["H", 0.6667, 0.6667, 0.2555], ["H", 0.8333, 0.0, 0.2555], ["H", 0.6667, 0.1667, 0.2555], ["H", 0.8333, 0.5, 0.2555], ["H", 0.0, 0.8333, 0.2555], ["H", 0.0, 0.3333, 0.2555], ["O", 0.5423, 0.3294, 0.8106], ["O", 0.3019, 0.31, 0.749], ["Sc", 0.6865, 0.3593, 0.8413], ["Sc", 0.8238, 0.8572, 0.8904], ["Sc", 0.5471, 0.3776, 0.6599], ["O", 0.9543, 0.1345, 0.7335], ["O", 0.0097, 0.3717, 0.6872], ["Sc", 0.9777, 0.6345, 0.8885], ["Sc", 0.7703, 0.0611, 0.8345], ["O", 0.3478, 0.6716, 0.7364], ["O", 0.8348, 0.6682, 0.6302], ["O", 0.3627, 0.1962, 0.9641], ["Al", 0.6628, 0.5049, 0.8998], ["Al", 0.8429, 0.5028, 0.9532], ["O", 0.5519, 0.8387, 0.6845], ["Sc", 0.1747, 0.623, 0.7611], ["O", 0.9769, 0.4659, 0.8713], ["Sc", 0.5111, 0.6796, 0.9342], ["O", 0.6614, 0.8286, 0.6313], ["Al", 0.8543, 0.3039, 0.8944], ["O", 0.4884, 0.5136, 0.9635], ["O", 0.1855, 0.0741, 0.7945], ["O", 0.4267, 0.1347, 0.7452], ["O", 0.7399, 0.1627, 0.6891], ["O", 0.8203, 0.1437, 0.9639], ["Sc", 0.1896, 0.5211, 0.8812], ["O", 0.3309, 0.6463, 0.6307], ["O", 0.2002, 0.1338, 0.8534], ["O", 0.524, 0.217, 0.8627], ["O", 0.1298, 0.9876, 0.7337], ["O", 0.514, 0.8635, 0.9176], ["Sc", 0.317, 0.8372, 0.9356], ["O", 0.5645, 0.9414, 0.8442], ["O", 0.0073, 0.842, 0.8909], ["O", 0.8256, 0.1694, 0.6316], ["O", 0.1731, 0.1689, 0.9147], ["Al", 0.6738, 0.0066, 0.9388], ["O", 0.2902, 0.652, 0.8525], ["O", 0.2907, 0.8542, 0.6929], ["Al", 0.8947, 0.2451, 0.7152], ["O", 0.9515, 0.7538, 0.695], ["O", 0.4573, 0.1905, 0.6854], ["O", 0.4063, 0.0181, 0.802], ["O", 0.3374, 0.1747, 0.632], ["O", 0.9549, 0.1437, 0.8055], ["O", 0.3156, 0.5859, 0.6846], ["Sc", 0.1592, 0.4825, 0.6554], ["O", 0.1582, 0.3233, 0.6307], ["Sc", 0.5068, 0.6598, 0.6579], ["Sc", 0.5235, 0.1942, 0.9375], ["O", 0.7619, 0.7685, 0.7324], ["O", 0.1535, 0.6441, 0.914], ["Sc", 0.7168, 0.9982, 0.662], ["O", 0.5138, 0.0133, 0.9633], ["O", 0.0018, 0.4985, 0.9651], ["O", 0.1664, 0.0057, 0.6789], ["O", 0.6578, 0.6659, 0.9066], ["O", 0.1223, 0.411, 0.7536], ["O", 0.4979, 0.4973, 0.63], ["O", 0.1855, 0.8408, 0.9646], ["Sc", 0.3501, 0.8313, 0.8287], ["O", 0.683, 0.1693, 0.9146], ["O", 0.2358, 0.2919, 0.6913], ["Sc", 0.9832, 0.8269, 0.653], ["O", 0.6698, 0.3351, 0.6306], ["O", 0.6511, 0.8432, 0.9633], ["Sc", 0.2067, 0.0298, 0.8893], ["Sc", 0.4794, 0.3144, 0.7681], ["Sc", 0.3464, 0.0093, 0.6576], ["Al", 0.1315, 0.8456, 0.7098], ["Sc", 0.9199, 0.9368, 0.7175], ["O", 0.6857, 0.3453, 0.9662], ["O", 0.7311, 0.4195, 0.6856], ["Sc", 0.7327, 0.5965, 0.712], ["O", 0.8175, 0.4915, 0.9158], ["O", 0.1331, 0.7581, 0.7421], ["Sc", 0.3695, 0.1356, 0.8293], ["O", 0.7513, 0.5349, 0.8659], ["O", 0.5694, 0.5505, 0.6845], ["Sc", 0.3343, 0.3376, 0.9355], ["O", 0.2186, 0.7489, 0.7945], ["O", 0.6249, 0.4268, 0.7402], ["O", 0.0041, 0.0147, 0.9651], ["O", 0.9977, 0.4886, 0.6318], ["Sc", 0.2946, 0.1649, 0.7137], ["O", 0.7701, 0.2114, 0.8602], ["O", 0.8405, 0.6547, 0.9652], ["Sc", 0.0837, 0.2173, 0.7671], ["Sc", 0.6346, 0.258, 0.718], ["Sc", 0.9973, 0.148, 0.9367], ["Sc", 0.2534, 0.9489, 0.7707], ["Sc", 0.1116, 0.1514, 0.6598], ["O", 0.0095, 0.9983, 0.6281], ["Sc", 0.0429, 0.0428, 0.8258], ["O", 0.3145, 0.6588, 0.963], ["O", 0.9019, 0.0058, 0.6774], ["O", 0.31, 0.9493, 0.8585], ["Sc", 0.2723, 0.4526, 0.7215], ["O", 0.3082, 0.5076, 0.9176], ["O", 0.8031, 0.2936, 0.7396], ["Al", 0.3833, 0.7598, 0.7021], ["O", 0.4998, 0.9998, 0.6324], ["O", 0.1615, 0.3456, 0.9635], ["O", 0.8541, 0.9476, 0.851], ["O", 0.0074, 0.3405, 0.9169], ["Al", 0.1488, 0.495, 0.9408], ["O", 0.8164, 0.0036, 0.915], ["O", 0.3716, 0.0246, 0.9132], ["Sc", 0.5253, 0.0398, 0.8787], ["O", 0.165, 0.8431, 0.6317], ["O", 0.5119, 0.3558, 0.915], ["Sc", 0.8252, 0.338, 0.6595]]}, "structure_after_r2scan": {"lattice_angstrom": [[9.228, 5.328, 0.0], [-9.228, 5.328, 0.0], [0.0, 0.0, 46.069]], "sites_fractional": [["Si", 0.9968, 0.4973, 0.5953], ["Si", 0.165, 0.8331, 0.5956], ["Si", 0.0008, 0.9992, 0.5934], ["Si", 0.1646, 0.3292, 0.5947], ["Si", 0.3322, 0.6624, 0.5951], ["Si", 0.3349, 0.1673, 0.5958], ["Si", 0.4984, 0.4971, 0.5943], ["Si", 0.6644, 0.8292, 0.5952], ["Si", 0.4993, 0.9977, 0.5965], ["Si", 0.6649, 0.331, 0.5944], ["Si", 0.8308, 0.6645, 0.595], ["Si", 0.8303, 0.1644, 0.5954], ["C", 0.1652, 0.6652, 0.5825], ["C", 0.3331, 0.9991, 0.5823], ["C", 0.168, 0.1661, 0.5812], ["C", 0.3311, 0.4963, 0.5811], ["C", 0.4984, 0.8312, 0.5819], ["C", 0.4995, 0.3318, 0.5811], ["C", 0.6649, 0.6645, 0.5812], ["C", 0.8316, 0.9981, 0.5819], ["C", 0.6646, 0.1639, 0.5815], ["C", 0.8323, 0.4983, 0.5815], ["C", 0.9989, 0.8311, 0.5809], ["C", 0.9982, 0.3311, 0.5817], ["Si", 0.1663, 0.6665, 0.5408], ["Si", 0.3334, 0.9999, 0.5408], ["Si", 0.1675, 0.1669, 0.5402], ["Si", 0.3328, 0.4992, 0.5403], ["Si", 0.4996, 0.833, 0.5407], ["Si", 0.4997, 0.3328, 0.5402], ["Si", 0.6663, 0.6664, 0.5403], ["Si", 0.8326, 0.9995, 0.5405], ["Si", 0.666, 0.1658, 0.5405], ["Si", 0.8333, 0.4997, 0.5404], ["Si", 0.9998, 0.8327, 0.5402], ["Si", 0.9995, 0.3328, 0.5405], ["C", 0.1667, 0.5, 0.5267], ["C", 0.3333, 0.8333, 0.5267], ["C", 0.1667, 1.0, 0.5267], ["C", 0.3333, 0.3333, 0.5267], ["C", 0.5, 0.6667, 0.5267], ["C", 0.5, 0.1667, 0.5267], ["C", 0.6667, 0.5, 0.5267], ["C", 0.8333, 0.8333, 0.5267], ["C", 0.6667, 1.0, 0.5267], ["C", 0.8333, 0.3333, 0.5267], ["C", 0.0, 0.6667, 0.5267], ["C", 0.0, 0.1667, 0.5267], ["Si", 0.1667, 0.5, 0.4855], ["Si", 0.3333, 0.8333, 0.4855], ["Si", 0.1667, 1.0, 0.4855], ["Si", 0.3333, 0.3333, 0.4855], ["Si", 0.5, 0.6667, 0.4855], ["Si", 0.5, 0.1667, 0.4855], ["Si", 0.6667, 0.5, 0.4855], ["Si", 0.8333, 0.8333, 0.4855], ["Si", 0.6667, 1.0, 0.4855], ["Si", 0.8333, 0.3333, 0.4855], ["Si", 0.0, 0.6667, 0.4855], ["Si", 0.0, 0.1667, 0.4855], ["C", 0.1667, 0.6667, 0.4719], ["C", 0.3333, 0.0, 0.4719], ["C", 0.1667, 0.1667, 0.4719], ["C", 0.3333, 0.5, 0.4719], ["C", 0.5, 0.8333, 0.4719], ["C", 0.5, 0.3333, 0.4719], ["C", 0.6667, 0.6667, 0.4719], ["C", 0.8333, 0.0, 0.4719], ["C", 0.6667, 0.1667, 0.4719], ["C", 0.8333, 0.5, 0.4719], ["C", 0.0, 0.8333, 0.4719], ["C", 0.0, 0.3333, 0.4719], ["Si", 0.1667, 0.6667, 0.4309], ["Si", 0.3333, 0.0, 0.4309], ["Si", 0.1667, 0.1667, 0.4309], ["Si", 0.3333, 0.5, 0.4309], ["Si", 0.5, 0.8333, 0.4309], ["Si", 0.5, 0.3333, 0.4309], ["Si", 0.6667, 0.6667, 0.4309], ["Si", 0.8333, 0.0, 0.4309], ["Si", 0.6667, 0.1667, 0.4309], ["Si", 0.8333, 0.5, 0.4309], ["Si", 0.0, 0.8333, 0.4309], ["Si", 0.0, 0.3333, 0.4309], ["C", 1.0, 0.5, 0.4173], ["C", 0.1667, 0.8333, 0.4173], ["C", 0.0, 0.0, 0.4173], ["C", 0.1667, 0.3333, 0.4173], ["C", 0.3333, 0.6667, 0.4173], ["C", 0.3333, 0.1667, 0.4173], ["C", 0.5, 0.5, 0.4173], ["C", 0.6667, 0.8333, 0.4173], ["C", 0.5, 1.0, 0.4173], ["C", 0.6667, 0.3333, 0.4173], ["C", 0.8333, 0.6667, 0.4173], ["C", 0.8333, 0.1667, 0.4173], ["Si", 1.0, 0.5, 0.3762], ["Si", 0.1667, 0.8333, 0.3762], ["Si", 0.0, 0.0, 0.3762], ["Si", 0.1667, 0.3333, 0.3762], ["Si", 0.3333, 0.6667, 0.3762], ["Si", 0.3333, 0.1667, 0.3762], ["Si", 0.5, 0.5, 0.3762], ["Si", 0.6667, 0.8333, 0.3762], ["Si", 0.5, 1.0, 0.3762], ["Si", 0.6667, 0.3333, 0.3762], ["Si", 0.8333, 0.6667, 0.3762], ["Si", 0.8333, 0.1667, 0.3762], ["C", 0.1667, 0.6667, 0.3625], ["C", 0.3333, 0.0, 0.3625], ["C", 0.1667, 0.1667, 0.3625], ["C", 0.3333, 0.5, 0.3625], ["C", 0.5, 0.8333, 0.3625], ["C", 0.5, 0.3333, 0.3625], ["C", 0.6667, 0.6667, 0.3625], ["C", 0.8333, 0.0, 0.3625], ["C", 0.6667, 0.1667, 0.3625], ["C", 0.8333, 0.5, 0.3625], ["C", 0.0, 0.8333, 0.3625], ["C", 0.0, 0.3333, 0.3625], ["H", 0.1667, 0.6667, 0.3393], ["H", 0.3333, 0.0, 0.3393], ["H", 0.1667, 0.1667, 0.3393], ["H", 0.3333, 0.5, 0.3393], ["H", 0.5, 0.8333, 0.3393], ["H", 0.5, 0.3333, 0.3393], ["H", 0.6667, 0.6667, 0.3393], ["H", 0.8333, 0.0, 0.3393], ["H", 0.6667, 0.1667, 0.3393], ["H", 0.8333, 0.5, 0.3393], ["H", 0.0, 0.8333, 0.3393], ["H", 0.0, 0.3333, 0.3393], ["Si", 0.0027, 0.5002, 0.0017], ["Si", 0.168, 0.836, 0.9992], ["Si", 0.0007, 0.0008, 0.9996], ["Si", 0.1662, 0.3343, 0.0], ["Si", 0.3299, 0.6661, 0.9996], ["Si", 0.3379, 0.1715, 0.9993], ["Si", 0.5002, 0.5042, 0.999], ["Si", 0.6662, 0.836, 0.999], ["Si", 0.5012, 0.0025, 0.9995], ["Si", 0.6684, 0.3347, 0.0019], ["Si", 0.8357, 0.6706, 0.0004], ["Si", 0.8306, 0.1618, 0.9992], ["C", 0.1668, 0.6679, 0.0138], ["C", 0.3354, 0.0034, 0.0129], ["C", 0.1695, 0.1695, 0.0128], ["C", 0.3325, 0.5012, 0.0132], ["C", 0.4978, 0.8335, 0.0127], ["C", 0.5025, 0.3382, 0.0134], ["C", 0.667, 0.6697, 0.0126], ["C", 0.8326, 0.999, 0.0137], ["C", 0.6672, 0.1667, 0.0136], ["C", 0.8359, 0.5016, 0.0142], ["C", 0.0021, 0.8356, 0.0135], ["C", 0.9983, 0.3308, 0.0131], ["Si", 0.1668, 0.667, 0.0547], ["Si", 0.3337, 0.0007, 0.0542], ["Si", 0.1674, 0.1672, 0.0542], ["Si", 0.3332, 0.5001, 0.0544], ["Si", 0.4993, 0.8332, 0.0542], ["Si", 0.5001, 0.3343, 0.0545], ["Si", 0.6666, 0.6674, 0.0542], ["Si", 0.8328, 0.9993, 0.0544], ["Si", 0.6666, 0.1661, 0.0547], ["Si", 0.834, 0.5003, 0.055], ["Si", 0.0005, 0.8339, 0.0544], ["Si", 0.9994, 0.3322, 0.0546], ["C", 0.1667, 0.5, 0.0682], ["C", 0.3333, 0.8333, 0.0682], ["C", 0.1667, 1.0, 0.0682], ["C", 0.3333, 0.3333, 0.0682], ["C", 0.5, 0.6667, 0.0682], ["C", 0.5, 0.1667, 0.0682], ["C", 0.6667, 0.5, 0.0682], ["C", 0.8333, 0.8333, 0.0682], ["C", 0.6667, 1.0, 0.0682], ["C", 0.8333, 0.3333, 0.0682], ["C", 0.0, 0.6667, 0.0682], ["C", 0.0, 0.1667, 0.0682], ["Si", 0.1667, 0.5, 0.1093], ["Si", 0.3333, 0.8333, 0.1093], ["Si", 0.1667, 1.0, 0.1093], ["Si", 0.3333, 0.3333, 0.1093], ["Si", 0.5, 0.6667, 0.1093], ["Si", 0.5, 0.1667, 0.1093], ["Si", 0.6667, 0.5, 0.1093], ["Si", 0.8333, 0.8333, 0.1093], ["Si", 0.6667, 1.0, 0.1093], ["Si", 0.8333, 0.3333, 0.1093], ["Si", 0.0, 0.6667, 0.1093], ["Si", 0.0, 0.1667, 0.1093], ["C", 0.1667, 0.6667, 0.123], ["C", 0.3333, 0.0, 0.123], ["C", 0.1667, 0.1667, 0.123], ["C", 0.3333, 0.5, 0.123], ["C", 0.5, 0.8333, 0.123], ["C", 0.5, 0.3333, 0.123], ["C", 0.6667, 0.6667, 0.123], ["C", 0.8333, 0.0, 0.123], ["C", 0.6667, 0.1667, 0.123], ["C", 0.8333, 0.5, 0.123], ["C", 0.0, 0.8333, 0.123], ["C", 0.0, 0.3333, 0.123], ["Si", 0.1667, 0.6667, 0.164], ["Si", 0.3333, 0.0, 0.164], ["Si", 0.1667, 0.1667, 0.164], ["Si", 0.3333, 0.5, 0.164], ["Si", 0.5, 0.8333, 0.164], ["Si", 0.5, 0.3333, 0.164], ["Si", 0.6667, 0.6667, 0.164], ["Si", 0.8333, 0.0, 0.164], ["Si", 0.6667, 0.1667, 0.164], ["Si", 0.8333, 0.5, 0.164], ["Si", 0.0, 0.8333, 0.164], ["Si", 0.0, 0.3333, 0.164], ["C", 1.0, 0.5, 0.1775], ["C", 0.1667, 0.8333, 0.1775], ["C", 0.0, 0.0, 0.1775], ["C", 0.1667, 0.3333, 0.1775], ["C", 0.3333, 0.6667, 0.1775], ["C", 0.3333, 0.1667, 0.1775], ["C", 0.5, 0.5, 0.1775], ["C", 0.6667, 0.8333, 0.1775], ["C", 0.5, 1.0, 0.1775], ["C", 0.6667, 0.3333, 0.1775], ["C", 0.8333, 0.6667, 0.1775], ["C", 0.8333, 0.1667, 0.1775], ["Si", 1.0, 0.5, 0.2186], ["Si", 0.1667, 0.8333, 0.2186], ["Si", 0.0, 0.0, 0.2186], ["Si", 0.1667, 0.3333, 0.2186], ["Si", 0.3333, 0.6667, 0.2186], ["Si", 0.3333, 0.1667, 0.2186], ["Si", 0.5, 0.5, 0.2186], ["Si", 0.6667, 0.8333, 0.2186], ["Si", 0.5, 1.0, 0.2186], ["Si", 0.6667, 0.3333, 0.2186], ["Si", 0.8333, 0.6667, 0.2186], ["Si", 0.8333, 0.1667, 0.2186], ["C", 0.1667, 0.6667, 0.2323], ["C", 0.3333, 0.0, 0.2323], ["C", 0.1667, 0.1667, 0.2323], ["C", 0.3333, 0.5, 0.2323], ["C", 0.5, 0.8333, 0.2323], ["C", 0.5, 0.3333, 0.2323], ["C", 0.6667, 0.6667, 0.2323], ["C", 0.8333, 0.0, 0.2323], ["C", 0.6667, 0.1667, 0.2323], ["C", 0.8333, 0.5, 0.2323], ["C", 0.0, 0.8333, 0.2323], ["C", 0.0, 0.3333, 0.2323], ["H", 0.1667, 0.6667, 0.2555], ["H", 0.3333, 0.0, 0.2555], ["H", 0.1667, 0.1667, 0.2555], ["H", 0.3333, 0.5, 0.2555], ["H", 0.5, 0.8333, 0.2555], ["H", 0.5, 0.3333, 0.2555], ["H", 0.6667, 0.6667, 0.2555], ["H", 0.8333, 0.0, 0.2555], ["H", 0.6667, 0.1667, 0.2555], ["H", 0.8333, 0.5, 0.2555], ["H", 0.0, 0.8333, 0.2555], ["H", 0.0, 0.3333, 0.2555], ["O", 0.5478, 0.3143, 0.8107], ["O", 0.3048, 0.2973, 0.7496], ["Sc", 0.6902, 0.3507, 0.8423], ["Sc", 0.8232, 0.8539, 0.8895], ["Sc", 0.534, 0.3643, 0.6592], ["O", 0.9486, 0.1222, 0.7326], ["O", 0.0024, 0.3435, 0.6834], ["Sc", 0.9713, 0.6269, 0.8883], ["Sc", 0.7693, 0.0493, 0.8323], ["O", 0.3564, 0.672, 0.7361], ["O", 0.8345, 0.6703, 0.6302], ["O", 0.3622, 0.1929, 0.9638], ["Al", 0.6619, 0.5049, 0.8999], ["Al", 0.8411, 0.5038, 0.9536], ["O", 0.5444, 0.8312, 0.6838], ["Sc", 0.1784, 0.6128, 0.7598], ["O", 0.9672, 0.4541, 0.8717], ["Sc", 0.5104, 0.6765, 0.9343], ["O", 0.6562, 0.8224, 0.6311], ["Al", 0.8558, 0.2863, 0.8935], ["O", 0.4878, 0.5115, 0.9634], ["O", 0.1904, 0.0552, 0.7953], ["O", 0.4253, 0.1183, 0.7449], ["O", 0.7309, 0.1543, 0.6883], ["O", 0.8206, 0.1417, 0.9636], ["Sc", 0.1831, 0.5116, 0.8818], ["O", 0.3289, 0.6432, 0.6305], ["O", 0.2052, 0.1261, 0.8531], ["O", 0.5293, 0.2037, 0.863], ["O", 0.124, 0.9749, 0.7339], ["O", 0.5147, 0.8619, 0.9173], ["Sc", 0.3147, 0.8326, 0.936], ["O", 0.5652, 0.9277, 0.8441], ["O", 0.0056, 0.8367, 0.8894], ["O", 0.8215, 0.1638, 0.6312], ["O", 0.1731, 0.1648, 0.9144], ["Al", 0.6746, 0.0033, 0.9391], ["O", 0.283, 0.636, 0.852], ["O", 0.2825, 0.8468, 0.6922], ["Al", 0.8917, 0.2324, 0.7133], ["O", 0.9455, 0.7469, 0.6949], ["O", 0.4527, 0.1801, 0.6854], ["O", 0.4106, 0.0041, 0.8018], ["O", 0.3459, 0.1752, 0.6318], ["O", 0.9632, 0.1391, 0.8039], ["O", 0.3075, 0.579, 0.6848], ["Sc", 0.1542, 0.4812, 0.6545], ["O", 0.1574, 0.322, 0.631], ["Sc", 0.4999, 0.6519, 0.6575], ["Sc", 0.5238, 0.1911, 0.9369], ["O", 0.7519, 0.7534, 0.7321], ["O", 0.1509, 0.6385, 0.9139], ["Sc", 0.7059, 0.9904, 0.6609], ["O", 0.5133, 0.011, 0.963], ["O", 0.9999, 0.4965, 0.9647], ["O", 0.1589, 0.0035, 0.6788], ["O", 0.655, 0.6653, 0.9059], ["O", 0.1339, 0.406, 0.7502], ["O", 0.4978, 0.495, 0.6299], ["O", 0.1829, 0.8371, 0.9644], ["Sc", 0.3516, 0.818, 0.8285], ["O", 0.6849, 0.1654, 0.9141], ["O", 0.2376, 0.2859, 0.6925], ["Sc", 0.9808, 0.8286, 0.653], ["O", 0.6653, 0.3316, 0.6301], ["O", 0.6511, 0.8415, 0.9631], ["Sc", 0.206, 0.0238, 0.8894], ["Sc", 0.4789, 0.2956, 0.7685], ["Sc", 0.3406, 0.004, 0.6567], ["Al", 0.1246, 0.835, 0.7099], ["Sc", 0.9115, 0.9216, 0.7174], ["O", 0.6845, 0.3432, 0.9658], ["O", 0.7232, 0.4115, 0.6848], ["Sc", 0.7229, 0.5815, 0.7113], ["O", 0.8159, 0.5013, 0.9167], ["O", 0.1324, 0.7457, 0.7413], ["Sc", 0.3733, 0.121, 0.8296], ["O", 0.7493, 0.5293, 0.8659], ["O", 0.5474, 0.5323, 0.6862], ["Sc", 0.3341, 0.3344, 0.9354], ["O", 0.2208, 0.736, 0.7937], ["O", 0.6187, 0.4129, 0.7396], ["O", 0.003, 0.0095, 0.965], ["O", 0.9926, 0.4863, 0.6316], ["Sc", 0.2905, 0.1517, 0.7136], ["O", 0.7771, 0.197, 0.8594], ["O", 0.8382, 0.6547, 0.9656], ["Sc", 0.0861, 0.2126, 0.7648], ["Sc", 0.6327, 0.2473, 0.7171], ["Sc", 0.9979, 0.1434, 0.9371], ["Sc", 0.2563, 0.9345, 0.7707], ["Sc", 0.0934, 0.1518, 0.6619], ["O", 0.0115, 0.003, 0.6287], ["Sc", 0.048, 0.0376, 0.8252], ["O", 0.3136, 0.656, 0.9629], ["O", 0.8887, 0.9927, 0.6776], ["O", 0.312, 0.9369, 0.8583], ["Sc", 0.3014, 0.4554, 0.721], ["O", 0.3072, 0.5046, 0.9176], ["O", 0.8096, 0.2916, 0.7376], ["Al", 0.3777, 0.7549, 0.7017], ["O", 0.4981, 0.9966, 0.6323], ["O", 0.1604, 0.3425, 0.9634], ["O", 0.8567, 0.9414, 0.8496], ["O", 0.0107, 0.3347, 0.9162], ["Al", 0.1477, 0.4921, 0.9409], ["O", 0.8176, 0.002, 0.9145], ["O", 0.3704, 0.0188, 0.913], ["Sc", 0.5244, 0.0237, 0.879], ["O", 0.1618, 0.8427, 0.6315], ["O", 0.5107, 0.3527, 0.9144], ["Sc", 0.818, 0.3302, 0.658]]}, "definitions": "The barrier for holes is the channel's valence edge less the insulator's, and that for electrons is the insulator's conduction edge less the channel's. By our own rule, the glass's valence edge passes over one filled level for every 20 anions, which in oxides usually puts it 0.2 to 0.7 eV under the highest, and with nitrogen can put it further. Its conduction edge passes over up to as many empty levels that are spread over fewer than ten atoms.", "run_times": ["r²SCAN and HSE06 on the channel's crystal (8 atoms): 8 s on 16 vCPUs (Intel Xeon).", "melt, quench and vibrations of the glass with PET-MAD, 6 runs (110 atoms): 2,242 to 2,596 s each on 4 vCPUs (AMD EPYC).", "r²SCAN relaxation of the glass in the DFT code, 6 runs (110 atoms): 73 to 520 s each on 16 vCPUs (AMD EPYC, Intel Xeon).", "levels of the glass in the DFT code, once with HSE06 and twice with dielectric-dependent PBE0, 6 runs (110 atoms): 226 to 497 s each on 16 vCPUs (AMD EPYC, Intel Xeon).", "melt and quench of the insulator on the channel with PET-MAD, 10 runs (280 atoms): 595 to 3,584 s each on 16 vCPUs (AMD EPYC, Intel Xeon).", "r²SCAN relaxation of the stack in the DFT code, 10 runs (376 atoms): 177 to 753 s each on 16 vCPUs (AMD EPYC, Intel Xeon)."]}